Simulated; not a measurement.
{"formula": "KSr2SbCl8", "space_group": "P2/m", "property": "refractive index and optical absorption", "method": {"name": "r²SCAN+rVV10 by independent particles, moved to HSE06's gap, without excitons, local fields, phonons or spin–orbit coupling", "program": "dft", "known_error": "In our tests on 54 crystals with direct gaps over 1.2 eV, it missed the refractive index measured below the gap by 3% on average, while Abbe numbers were about a quarter too high, and absorption near the edge was often only half the measured."}, "notes": ["If p, d or f levels of Sb form a band edge, spin–orbit coupling mixes them, which can shrink the spread between polarisations.", "The onsets share the error of HSE06's gap. In our tests on 31 oxides and halides of Zn, Cd, Ga, In, Ge, Sn or Sb, HSE06's gap was nearly always narrower than the measured one, by 0.55 eV on average.", "Coordinates of k are in the reciprocal axes of the conventional cell.", "The remaining notes are on the crystal's structure and ground state.", "The gap of a halide in r²SCAN+rVV10 is typically 25 to 35% too narrow, by our tests.", "With spin–orbit coupling a gap in r²SCAN+rVV10 is usually too narrow, so it needn't be nearer the real one than the gap without."], "caution": "Some of these results are doubtful; see the notes after them.", "values": {"refractive_index_at_long_wavelengths": 1.8, "electronic_permittivity": 3.23, "refractive_index_at_589_nm": 1.85, "refractive_index_at_589_nm_by_polarisation": {"at 15° from c": 1.84, "at 15° from a": 1.86, "along b": 1.86}, "birefringence_at_long_wavelengths": 0.028, "birefringence_at_589_nm": 0.023, "abbe_number": 19, "onset_of_direct_absorption_at_1_per_μm_eV": 3.92, "onset_above_band_gap_eV": 0.0, "onset_of_direct_absorption_at_10_per_μm_eV": 4.16, "direct_absorption_at_589_nm_per_μm": 0, "efficiency_of_an_ideal_solar_cell_0.5_μm_thick_by_direct_absorption_percent": 0.1}, "structure": {"cell": {"a": 6.457, "b": 8.89, "c": 6.515, "beta": 90.39}, "sites": [["K", "1a", 0, 0, 0], ["Sr", "2l", 0.5, 0.2483, 0.5], ["Sb", "1b", 0, 0.5, 0], ["Cl", "2m", 0.2569, 0, 0.3759], ["Cl", "2n", 0.2403, 0.5, 0.3429], ["Cl", "4o", 0.2422, 0.2836, 0.8598]], "relaxed_in": "r²SCAN+rVV10", "starting_structure": "a calculated one from the Alexandria database"}, "ground_state": {"method": "r²SCAN+rVV10", "program": "dft", "energy_above_hull_meV_per_atom": 89, "magnetic_order": "none"}, "notes_on_the_results": {"notes": ["Every transition is moved up by 0.58 eV, which makes the least direct gap 3.92 eV, as in HSE06. That is also its band gap.", "The transition across r²SCAN+rVV10's least direct gap, at the zone-boundary point k = (0.5, 0.5, 0), is allowed: its Kane energy 2|p|²/m is 1.32 eV, as a mean over polarisations.", "Some polarisation reaches 1 per μm at 3.92 eV, and at 4.61 eV all of them do, a spread of 0.70 eV. The first polarisation lies at 14° from c and the last along b, 90° apart.", "Up to 11 eV, the mean ε₂, smoothed by 0.1 eV, has peaks of 1.4 at 4.3 eV, 5.0 at 4.9 eV, 2.8 at 6.4 eV and 4.4 at 7.0 eV.", "Spin–orbit coupling, which is left out, narrows the least direct gap by 0.13 eV, and may move the onsets by as much."]}, "run_times": {"this_property": ["HSE06 single point with band energies (12 atoms, 16 k-points, bands at 7 k-points): 31 s on 16 vCPUs (Intel Xeon).", "r²SCAN+rVV10 single point with independent-particle optics (12 atoms, 54 k-points, 126 bands, k·p interpolation between the k-points): 94 s on 4 vCPUs (Intel Xeon).", "r²SCAN+rVV10 single point with independent-particle optics (12 atoms, 54 k-points, 1 k-point for the optics, 38 empty bands): 55 s on 4 vCPUs (Intel Xeon).", "Together these used 18 vCPU-minutes."]}}